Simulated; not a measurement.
{"formula": "C8H16FeN4Na2O4S2", "space_group": "P2_1/c", "property": "surface energy and band edges", "of": {"face": "(0 0 1)", "termination": "2 H (out of CH2), with C (out of CH2) at 0.51 Å, H at 0.60 Å, H at 0.91 Å, HN at 1.05 Å, H at 1.32 Å, H at 1.44 Å, CO at 1.72 Å, C at 2.00 Å, S at 2.15 Å, HO at 2.64 Å, N at 3.07 Å, C at 3.25 Å, Na2Fe at 3.48 Å, C at 3.70 Å, N at 3.89 Å, HO at 4.32 Å, S at 4.80 Å, C at 4.95 Å, CO at 5.23 Å, H at 5.52 Å, H at 5.64 Å, HN at 5.90 Å, H at 6.05 Å, H at 6.35 Å, CH2 at 6.51 Å, CH2 at 6.99 Å and H at 7.14 Å beneath it as cut"}, "method": {"name": "r²SCAN+rVV10 on a slab, with HSE06 for the band edges that are marked so", "program": "dft", "known_error": "In our tests on ten faces, ionisation energies were on average 0.4 eV off in HSE06 and 0.8 in r²SCAN, and up to 1.1 and 1.7 too low (MgO), and seven faces' affinities 0.3 and 0.4 eV off on average, and up to 0.9 and 1.2; the surface energy is untested."}, "notes": ["Layers, chains or molecules can stay where the learned potential left them, with forces under the limit, so the outer atoms' moves are unsure.", "The cut isn't flat, but goes round some atoms.", "The cut breaks only hydrogen bonds, 3.5 H···N (1.91 Å) per nm², for the two new faces together.", "The slab is bare and stoichiometric. A learned potential (PET-OMat) chose its cut and starting positions, from which r²SCAN+rVV10 relaxed it, with its middle held. A reconstruction may have been missed.", "The remaining notes are on the crystal's structure and ground state.", "The gap in r²SCAN+rVV10 is typically 20 to 30% too narrow, by our tests."], "caution": "Some of these results are doubtful; see the notes after them.", "structure": {"cell": {"a": 6.697, "b": 8.435, "c": 14.067, "beta": 111.62}, "sites": [["Na", "2a", 0, 0, 0], ["Na", "2b", 0.5, 0, 0], ["Fe", "2c", 0, 0, 0.5], ["C", "4e", 0.0988, 0.175, 0.7265], ["C", "4e", 0.1613, 0.1744, 0.4829], ["C", "4e", 0.2304, 0.5823, 0.113], ["C", "4e", 0.3126, 0.5782, 0.8669], ["O", "4e", 0.1663, 0.6799, 0.4346], ["O", "4e", 0.3631, 0.5289, 0.6355], ["N", "4e", 0.2495, 0.2139, 0.9687], ["N", "4e", 0.3642, 0.6377, 0.1846], ["H", "4e", 0.0298, 0.252, 0.7686], ["H", "4e", 0.1364, 0.0593, 0.7631], ["H", "4e", 0.2419, 0.2271, 0.7198], ["H", "4e", 0.2733, 0.04, 0.3348], ["H", "4e", 0.3391, 0.6614, 0.8134], ["H", "4e", 0.3762, 0.6401, 0.656], ["H", "4e", 0.4531, 0.5746, 0.9372], ["H", "4e", 0.4478, 0.0306, 0.1966], ["S", "4e", 0.0994, 0.655, 0.8988]], "relaxed_in": "r²SCAN+rVV10", "starting_structure": "a measured one from the Crystallography Open Database", "slab": {"atoms": 148, "thickness_A": 26.2, "surface_cell": {"a": 6.7, "b": 8.44, "gamma": 90.0}}}, "values": {"surface_energy_J_per_m2": 0.21, "cleavage_energy_meV_per_A2": 26.7, "ionisation_energy_eV": 5.0, "electron_affinity_eV": 1.65, "ionisation_energy_hse06_eV": 5.88, "electron_affinity_hse06_eV": 0.65, "gap_at_face_eV": 3.35, "tensile_surface_stress_averaged_over_directions_N_per_m": 0.0, "outer_atoms_move_out_from_slab_middle_A": {"H": -0.07}}, "ground_state": {"method": "r²SCAN+rVV10", "program": "dft", "energy_above_hull_meV_per_atom": 220, "magnetic_order": "none"}, "notes_on_the_results": {"notes": ["The band edges in HSE06 rest on its gap for the crystal, of 5.22 eV. If this gap lies between the filled and the empty d levels of Fe, HSE06 may overstate it, since in pyrite it sets such levels over 1 eV farther apart than GW does (Zhang and Jiang, 2021, Front. Chem. 9, 747972).", "The remaining notes are on the crystal's structure and ground state.", "Its volume ends 6% smaller than in the measured structure from which it began. The calculation leaves out thermal and zero-point expansion."]}, "run_times": {"this_property": ["The learned potential PET-OMat, first guess at the structure, which DFT may not use (74 atoms): 31 s on 4 vCPUs (Intel Xeon).", "The learned potential PET-OMat, screening and relaxations of candidate slabs, 6 runs: from 9 s (at most 128 atoms) to 16 min (at most 200 atoms, 6 faces) on 16 vCPUs (Intel Xeon), summing to 38 min.", "r²SCAN+rVV10 relaxation in a fixed cell, 8 runs (cell with vacuum): from 34 s (74 atoms, 6 k-points, 6 steps) to 3.0 min (222 atoms, 4 k-points, 11 steps) on 16 vCPUs (AMD EPYC), summing to 15 min.", "r²SCAN+rVV10 single point, 15 runs: from 12 s (74 atoms, 24 k-points) to 78 s (222 atoms, 6 k-points, cell with vacuum) on 16 vCPUs (AMD EPYC), summing to 8.2 min.", "r²SCAN+rVV10 single point with band energies, 5 runs: from 9 s (74 atoms, 12 k-points, bands at 1 k-point) to 3.4 min (222 atoms, 6 k-points, bands at 14 k-points, cell with vacuum) on 16 vCPUs (AMD EPYC), summing to 11 min.", "HSE06 single point with band energies (74 atoms, 12 k-points, bands at 1 k-point): 35 s on 32 vCPUs (AMD EPYC).", "HSE06 single point, 4 runs (cell with vacuum): from 43 s (74 atoms, 4 k-points) to 2.0 min (148 atoms, 2 k-points) on 16 vCPUs (AMD EPYC), summing to 5.8 min.", "Together these used 21 vCPU-hours.", "These runs were for 4 cuts of its faces together."]}}